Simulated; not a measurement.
{"formula": "YAlO3", "space_group": "Cmcm", "property": "relaxed structure and formation energy", "method": {"name": "r²SCAN", "program": "dft", "known_error": "On oxides and halides in our tests, it missed measured formation enthalpies by 0.07 eV per atom and volumes by 1% on average. Its competing phases and elements may have used one too. Put on one zero, their energies agreed within 0.13 meV per atom in nine of ten, but about one magnetic run in fifty ended in another state."}, "notes": ["A learned potential took the relaxation's first steps, and DFT finished it. No distortion of lower symmetry was looked for, except any that an order of spins or orbitals brings, so the crystal may be unstable against one.", "The hull is built from a list of measured and predicted phases of these elements, in the same method. Most of those were relaxed by a learned potential and then loosely by DFT, which in a few left the potential's cell as it was.", "In our tests the cohesive energies of 22 transition metals missed by 0.4 eV per atom on average, and a compound carries its elements' errors in proportion.", "A label such as Y1 counts that element's sites, in the structure's order.", "The formation energy is relative to hcp Y (ferromagnetic in r²SCAN, unlike the real metal; the moments lower that metal by about 40 meV per Y atom), fcc Al and O₂ molecules.", "The gap in r²SCAN is typically 20 to 30% too narrow, by our tests."], "values": {"formation_energy_eV_per_atom": -3.562, "energy_above_hull_meV_per_atom": 76, "cohesive_energy_eV_per_atom": 6.81, "band_gap_eV": 4.73, "gap_is_direct": true, "least_direct_gap_eV": 4.73, "density_g_per_cm3": 4.25, "volume_Å3_per_atom": 12.8, "magnetic_order": "none", "dimensions_of_bonding": 3, "is_polar": false, "nearest_neighbours_Å": {"Al–O": 1.73, "Y–O": 2.23}, "neighbours": {"Y1 and Y2": "8 O at 2.23 to 2.57 Å [distorted YO₈ cube]", "Al1 and Al2": "4 O at 1.73 to 1.77 Å [AlO₄, with angles of 99 to 146°]", "O1 and O3": "2 Al at 1.76 to 1.77 Å (123 to 125° apart) and 2 Y at 2.56 to 2.57 Å", "O2 and O4": "1 Al at 1.73 to 1.76 Å and 3 Y at 2.23 to 2.45 Å"}, "shortest_distances_of_other_pairs_Å": {"Al–Al": 3.11, "Y–Al": 3.24, "Y–Y": 3.8}, "lowest_mixture_of_other_formulas": [{"formula": "Y3Al5O12", "space_group": "Ia-3d", "share_of_atoms": 0.8, "formation_energy_eV_per_atom": -3.578, "structure_is_from": "the Materials Project"}, {"formula": "Y2O3", "space_group": "Ia-3", "share_of_atoms": 0.2, "formation_energy_eV_per_atom": -3.871, "structure_is_from": "the Materials Project"}], "energy_above_that_mixture_meV_per_atom": 74}, "measured": ["Measured on YAlO3 (Pnma): density 5.37 g/cm³ (298 K, Ce-activated).", "Measured on YAlO3 (orthorhombic, Pnma): density 5.35 g/cm³ (single crystal, undoped).", "Measured on YAlO3 (perovskite, Pnma): formation enthalpy -1813.4 kJ/mol, or -3.7589 eV/atom (298 K).", "Measured on YAlO3 (perovskite, Pnma): formation enthalpy -1813.4 kJ/mol (298 K).", "Measured on YAlO3 (P63/mmc): volume 12.34 Å³/atom (diffraction)."], "structure": {"cell": {"a": 11.502, "b": 6.621, "c": 10.081}, "sites": [["Y", "4a", 0, 0, 0], ["Y", "8e", 0.3309, 0, 0], ["Al", "4c", 0, 0.3917, 0.25], ["Al", "8g", 0.1353, 0.8013, 0.25], ["O", "4c", 0, 0.9286, 0.25], ["O", "8f", 0, 0.3135, 0.0836], ["O", "8g", 0.1293, 0.5346, 0.25], ["O", "16h", 0.1775, 0.156, 0.588]], "relaxed_in": "r²SCAN", "before_relaxation": {"source": "a calculated one from the Materials Project", "space_group": "Cmcm", "cell": {"a": 11.68, "b": 6.721, "c": 10.118}, "sites": [["Y", "4a", 0, 0, 0], ["Y", "8e", 0.3301, 0, 0], ["Al", "4c", 0, 0.3933, 0.25], ["Al", "8g", 0.1344, 0.8, 0.25], ["O", "4c", 0, 0.9256, 0.25], ["O", "8f", 0, 0.3122, 0.0837], ["O", "8g", 0.1284, 0.5355, 0.25], ["O", "16h", 0.178, 0.1557, 0.5881]]}}, "notes_on_the_results": {"notes": ["Through its 8 O, each Y shares edges with 6 Y and 4 Al, and corners with 2 Y and 2 Al. Through its 4 O, each Al shares edges with 4 Y, and corners with 2 Y and 2 Al (Al–O–Al 123 to 125°).", "The crystal lies 76 meV per atom above another structure of this formula, one from the Materials Project in space group Pnma. That structure has a formation energy of −3.638 eV per atom and 10.2 Å³ per atom, and is listed with 20 atoms in its primitive cell. On its own mesh of k-points, that structure's gap is 6.3 eV in r²SCAN. The Materials Project or the COD lists a sample in that space group.", "No moments survive from a start with parallel spins.", "The band gap is direct, at Γ."]}, "run_times": {"relaxation_and_ground_state": ["The learned potential PET-MAD, first guess at the structure, which DFT may not use (30 atoms): 15 s on 4 vCPUs (AMD EPYC).", "r²SCAN single point (30 atoms, 24 k-points, spin-polarised): 29 s on 4 vCPUs (AMD EPYC).", "r²SCAN single point (30 atoms, 108 k-points): 9 s on 16 vCPUs (AMD EPYC).", "r²SCAN relaxation (30 atoms, 24 k-points, 5 steps): 11 s on 16 vCPUs (AMD EPYC).", "r²SCAN single point with band energies (30 atoms, 24 k-points, bands at 35 k-points): 12 s on 16 vCPUs (AMD EPYC).", "r²SCAN single point with band energies (30 atoms, 24 k-points, bands at 4 k-points): 17 s on 4 vCPUs (AMD EPYC).", "Together these used 13 vCPU-minutes."]}}